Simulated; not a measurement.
{"step": "cyclo[C(C(C)(CH2))CHCHCCHCH]* + O* → cyclo[C(C(C)(CH))CHCHCCHCH]* + OH*", "face": "Ru(10-11)", "about": "Part of a network of reactions for the thermal atomic layer deposition of Ru on itself. The slab was cut from the crystal at rev-vdW-DF2's lattice (a = 2.711, c = 4.276 Å), and is 6.5 Å thick, with its lowest 50% of atoms held. In rev-vdW-DF2 its surface energy is 10% above that of the lowest face that was tried, (0001). In rev-vdW-DF2's tests of this slab with Cl, CO and an adatom, a finer k-mesh than the energies' moved an energy of adsorption by up to 0.02 eV (1.0%), a wider cell (where the site was the same) by 0.008 eV (0.4%), and more held layers by 0.09 eV (4.8%), where the percentages are of those energies' mean size.", "method": "Plane-wave PAW DFT in our DFT code. rev-vdW-DF2 made the structures and vibrations, from starts that learned potentials proposed, and r²SCAN+rVV10, optB88-vdW and RPBE are single points on those structures. optB88-vdW is close kin to rev-vdW-DF2, so their agreement shows little, and RPBE has no dispersion, so it binds large fragments too weakly. A star marks what is adsorbed. Each fragment is alone in its cell on a clean face, where a film that grows is crowded and rough. Energies are electronic, with no zero-point energy unless they say so. The slab is Ru96, with its lowest 48 atoms held, in a cell of 1.59 nm² by 22.5 Å, with a dipole correction. Its k-mesh is 2×2 shifted for structures and 2×2 shifted for energies, which are extrapolated from a Gaussian smearing of 0.2 eV. Each energy had a search for lower electronic states. rev-vdW-DF2's also tested for a magnet, and the other methods have spin only where it found one. Wavenumbers are with the slab held still, so by the reduced mass the stretch of a bond to one of its atoms is too low, by up to about half where that atom is much the lighter. Reactants and products are each at their lowest found, and apart, from runs that aren't among those timed here. Atoms count as bonded within 1.22 times the sum of their covalent radii plus 0.1 Å, and hollows of different stacking aren't told apart.", "search": "The learned potential PET-MAD began 18 scans and 40 guesses with the bonds half made, and refined the lowest, which it also tried at 24 other places. Another learned potential climbed from 32 copies of the lowest tops. DFT tried 3 of the lowest paths, and a lower one may exist. Moves between sites and conformers are taken to be faster than the step. One calculator jumped between all these structures, which is the likely cause of any warning on its trajectory's energy.", "known_errors": ["Against 15 barriers of small molecules on Ru, Rh, Ir and NiAl, derived from measurements (three are those of functionals that match molecular beams, one of them RPBE), the mean absolute error was 0.41 eV (46% of the mean size) in rev-vdW-DF2, 0.50 (55%) in r²SCAN+rVV10, 0.35 (39%) in optB88-vdW and 0.16 (18%) in RPBE. On average rev-vdW-DF2 put the 7 from the gas 0.56 eV (77%) too low, the 5 splittings on the surface 0.29 eV (31%) too low and the 3 recombinations 0.28 eV (22%) too high. In rev-vdW-DF2, 29 differences between them of over 0.2 eV (0.87 on average) were 58% off, and 86% had the right sign. So rev-vdW-DF2 missed our pass mark (0.2 eV and 25%, with differences under 50% off and 85% right in sign). RPBE met it. Trends between faces are barely tested. No measured case had a halogen, a precursor or a large ligand, or was on Mo or a silicide.", "A random 162 steps were searched again on PET-MAD alone, about three times as hard and from another seed. In rev-vdW-DF2 its top was over 0.1 eV lower (about 14% of a typical barrier) in 24, and that much higher in 11. Only 10 of the lower ones were converged saddles that lead to the products, and those were at most 0.5 eV lower.", "As a test of the program alone, VASP made r²SCAN+rVV10 single points on the same structures for 1099 steps of smaller fragments without spin. Its barriers differed from our DFT code's by a mean 0.004 eV (0.6% of their mean size), and by at most 0.03."], "outcome": "The top is a saddle that was converged on DFT's forces, with a negative curvature along its mode. DFT relaxations from its two sides gave the structures before and after it. Those could stop at 0.05 eV/Å, so either may be a shelf and no true minimum.", "top_above_the_reactants_eV": {"rev-vdW-DF2": 1.72, "r²SCAN+rVV10": 1.76, "optB88-vdW": 1.8, "RPBE": 1.78, "range": "0.08 eV, 5% of their mean size (0.08 eV without RPBE)"}, "reaction_energy_eV": {"rev-vdW-DF2": 0.57, "r²SCAN+rVV10": 0.51, "optB88-vdW": 0.62, "RPBE": 0.64, "range": "0.13 eV, 22% of their mean size (0.11 eV without RPBE)", "signs": "agree"}, "rates": {"about": "By transition-state theory, at kT/h over the highest in free energy of the top and the two sides, with no tunnelling, diffusion or count of equivalent paths. Where two fragments meet, a constant is per site, and is to be multiplied by both coverages. The adsorbate's atoms vibrate harmonically on a rigid slab, with imaginary modes and those under 50 cm⁻¹ raised to that, which understates the entropy of what is loosely bound.", "°C": [200, 300, 400], "forward": {"rev-vdW-DF2_zero_point_change_to_the_top_eV": -0.18, "rev-vdW-DF2_prefactor_over_the_top_at_300_°C_per_s": "1.9e+13", "log10_rate_constant_per_s": {"rev-vdW-DF2": [-3.2, -0.3, 1.8], "r²SCAN+rVV10": [-3.7, -0.7, 1.5], "optB88-vdW": [-4.1, -1.0, 1.2], "RPBE": [-3.9, -0.8, 1.4], "range": [0.9, 0.7, 0.6], "range_without_RPBE": [0.9, 0.7, 0.6]}}, "backward": {"rev-vdW-DF2_zero_point_change_to_the_top_eV": -0.14, "rev-vdW-DF2_prefactor_over_the_top_at_300_°C_per_s": "7.7e+12", "log10_rate_constant_per_s": {"rev-vdW-DF2": [2.1, 4.0, 5.4], "r²SCAN+rVV10": [1.0, 3.1, 4.6], "optB88-vdW": [1.8, 3.8, 5.2], "RPBE": [2.3, 4.2, 5.5], "range": [1.3, 1.1, 0.9], "range_without_RPBE": [1.1, 0.9, 0.8]}}}, "in_rev-vdW-DF2": {"apart": {"cyclo[C(C(C)(CH2))CHCHCCHCH]*": "C to 4 Ru; C to 1 Ru (×6); C to 2 Ru (×2)", "O*": "O to 3 Ru", "cyclo[C(C(C)(CH))CHCHCCHCH]*": "C to 4 Ru; C to 1 Ru (×6); C to 2 Ru; C to 3 Ru", "OH*": "O to 3 Ru"}, "along_the_path": {"before": {"eV_against_the_top_on_the_structures_mesh": -1.58, "parting_C3–H4_Å": 1.09, "forming_H4–O16_Å": 2.88, "bonded": "C to 4 Ru; C to 2 Ru; C to 1 Ru (×5); C to 3 Ru; O to 3 Ru"}, "top": {"eV_against_the_top_on_the_structures_mesh": 0.0, "parting_C3–H4_Å": 1.46, "forming_H4–O16_Å": 1.32, "bonded": "C to 4 Ru; C to 1 Ru (×6); C to 2 Ru; C to 3 Ru; O to 2 Ru"}, "after": {"eV_against_the_top_on_the_structures_mesh": -1.08, "parting_C3–H4_Å": 3.58, "forming_H4–O16_Å": 0.97, "bonded": "C to 4 Ru; C to 1 Ru (×6); C to 2 Ru; C to 3 Ru; O to 3 Ru"}}, "at_the_top": {"bonds_to_the_slab_Å": {"C1–Ru(s)": [2.06, 2.12, 2.19, 2.35], "C2–Ru(s)": [2.21], "C3–Ru(s)": [2.15, 2.25], "C6–Ru(s)": [2.25], "C7–Ru(s)": [2.26], "C9–Ru(s)": [2.14], "C11–Ru(s)": [2.05, 2.41, 2.5], "C12–Ru(s)": [2.15], "C14–Ru(s)": [2.53], "O16–Ru(s)": [2.01, 2.06]}, "own_bonds_Å": {"C1–C2": 1.47, "C2–C3": 1.48, "C2–C6": 1.48, "C6–C7": 1.48, "C7–C9": 1.43, "C9–C11": 1.45, "C11–C12": 1.47, "C6–C14": 1.45, "C12–C14": 1.43}, "bader_charge_e": -2.03, "bader_charges_e": {"C1": -0.55, "C2": -0.05, "C3": -0.46, "C6": -0.08, "C7": -0.12, "C9": -0.1, "C11": -0.27, "C12": -0.11, "C14": -0.09, "O16": -0.92}, "work_function_eV": {"clean": 5.2, "with_it": 4.74}, "d_band_centre_of_the_bonded_atoms_when_clean_eV": -1.38, "largest_move_of_a_slab_atom_Å": 0.19, "wavenumbers_cm-1": "1699i 117 148 202 243 269 285 298 322 348 387 420 469 486 496 504 529 556 564 576 610 628 719 743 768 817 826 919 930 944 989 1008 1086 1131 1170 1173 1214 1239 1256 1290 1324 1336 1390 2978 3017 3058 3064 3082", "structure_Å": "C1 0.00 0.00 0.94; C2 1.09 -0.62 1.70; C3 1.10 -2.10 1.62; H4 -0.01 -3.05 1.60; H5 1.49 -2.71 2.45; C6 2.35 0.11 1.94; C7 3.60 -0.65 2.19; H8 3.52 -1.64 2.63; C9 4.88 0.00 2.17; H10 5.77 -0.50 2.55; C11 4.94 1.36 1.66; C12 3.75 2.19 1.91; H13 3.86 3.21 2.28; C14 2.47 1.56 1.95; H15 1.58 2.15 2.21; O16 -0.44 -4.29 1.44; Ru(s) 1.84 0.11 -0.25; Ru(s) 0.12 -2.00 -0.29; Ru(s) -1.91 -0.31 0.08; Ru(s) -0.21 1.85 0.04; Ru(s) 2.67 -2.44 0.05; Ru(s) 4.45 -0.42 0.11; Ru(s) 3.55 2.21 -0.23; Ru(s) 6.20 1.81 0.11; Ru(s) -1.61 -4.05 -0.24; Ru(s) 0.94 -4.55 -0.01"}}, "notes": ["Whatever has over nine atoms other than H is in a wider cell than the rest. Each energy is taken against its own cell's clean slab."], "run_times": ["a search for a fragment's poses with the learned potential PET-MAD (111 atoms): 972 s on 16 vCPUs (Intel Xeon).", "a search for a step's saddles with the learned potential PET-MAD (112 atoms): 764 s on 16 vCPUs (Intel Xeon).", "rev-vdW-DF2 search for a saddle and its ends in our DFT code, with the learned potential PET-MAD choosing the steps (112 atoms): 5,458 s on 16 vCPUs (Intel Xeon).", "rev-vdW-DF2 relaxation of a slab in our DFT code (96 atoms): 107 s on 16 vCPUs (Intel Xeon).", "rev-vdW-DF2 single point on a slab in our DFT code, with a search for lower electronic states, 3 runs (96 to 112 atoms): 80 to 923 s each on 16 vCPUs (AMD EPYC, Intel Xeon).", "r²SCAN+rVV10 single point on a slab in our DFT code, with a search for lower electronic states, 2 runs (96 to 112 atoms): 357 to 415 s each on 16 vCPUs (AMD EPYC, Intel Xeon).", "optB88-vdW single point on a slab in our DFT code, with a search for lower electronic states, 2 runs (96 to 112 atoms): 49 to 67 s each on 16 vCPUs (AMD EPYC).", "RPBE single point on a slab in our DFT code, with a search for lower electronic states, 2 runs (96 to 112 atoms): 49 to 229 s each on 16 vCPUs (AMD EPYC, Intel Xeon).", "searches for saddles and their ends with a learned potential, and not DFT (112 atoms): 15 s on one shared H100.", "rev-vdW-DF2 force constants of an adsorbate by finite differences in our DFT code, 3 runs (112 atoms): 769 to 2,052 s each on 16 vCPUs (AMD EPYC, Intel Xeon)."]}